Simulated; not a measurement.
{"film": "amorphous In–Ga–Zn oxide (In:Ga:Zn = 2:3:1)", "defect": "an oxygen vacancy", "method": "Plane-wave PAW DFT in VASP 6.6.1, with the potentials In_d, Ga_d_GW, Zn, O and H, at 450 eV, in a periodic amorphous cell of about 72 metal atoms, made self-consistent at the one k-point (¼, ¼, ¼). Each run begins with a rough one in PBEsol, which in a charged cell gives a BRMIX warning, as it starts from neutral atoms. Every run is a single point at a structure that r²SCAN relaxed in our DFT code, in a cell that a learned potential had quenched. A defect's structure is a minimum from a search about one site. It needn't be the lowest there, nor its charge the stable one. The cell has one defect for about 100 O, and a uniform background cancels any charge. Its O are matched to the perfect film's by the least movement, which also names any vacant site, and a distance from the defect is from the nearest of that site and its H. The O K edge is the absorption of X-rays by one O's 1s electron, in the dipole approximation, as the mean of three polarisations. The cell is made self-consistent, without spin, with a whole 1s electron or half of one taken from that O and from the cell, in the meta-GGA r²SCAN or LAK. With that density held, the empty levels are found at four special k-points. A line's energy is its level, plus the cost in total energy of the whole hole in the same functional, plus one constant for each method, which puts crystalline ZnO's highest peak at 537.6 eV, the median of seven published spectra, which span 1.1 eV. Lines are Gaussians, 1 eV wide at half height, and there are no vibrations or excitations of a second electron. Everything is for 528 to 548 eV. The edge is where the cross-section first reaches 0.25 Mb, the mean energy is weighted by it, and a peak is a maximum that stands out by 3% of the highest. An initial-state shift is the depth of r²SCAN's 1s level with no hole, less the mean in the perfect cell. For that, the levels of the half of the atoms that lie furthest from the defect are aligned with the perfect cell's. The O is the hydroxyl's, or at a vacancy the one within 4 Å whose level the vacancy changes most, up or down. It's compared with the O at the same site of the perfect film. A film's spectrum would be the mean over all its O. In, Ga and Zn count as bonded to O within 2.65, 2.35 and 2.5 Å, and to H within 2.45, 2.2 and 2.25, and H to O within 1.3.", "film's_making": "The film is modelled by 8 cubic, periodic and stoichiometric cells of 174 atoms, with no surface and no hydrogen of their own. A learned potential cooled each from a melt, at 10 K/ps from 1,900 to 700 K, at no pressure. r²SCAN relaxed the cells to zero pressure, though a cube keeps a shear stress of about 1 GPa, and aged them: it put a vacancy (neutral, and +2) or a proton at each O, or a hydride beside each metal atom, relaxed, undid that and relaxed again, and kept any form that was over 0.04 eV lower with no O–O or metal–metal bond. A wider search can still find lower ones. A sputtered or ALD film isn't made so, and its structure may differ.", "known_errors": "At three sites in r²SCAN with a whole hole, a 3×3×3 mesh in place of the four k-points changed the cross-section by 1% on average, and moved the edge and peaks by at most 0.1 eV, though a faint peak can come or go. No larger cell was tried, and no second code has repeated a spectrum.", "lab_check": "Six measured peaks of crystalline β-Ga₂O₃, In₂O₃ and Mg(OH)₂ were compared with our nearest ones. On the scale that we had fixed beforehand, from the highest peaks of ZnO and MgO, r²SCAN's with a whole hole were 1.0 eV off on average, or 30% of the peaks' spacing, which misses our bar of 15%. That matched different peaks of MgO, so after seeing the spectra we set the scale here on ZnO alone. On it the miss is 0.5 eV (15%) with a whole hole in either functional, which is no fresh test. Half a hole does as well on the oxides, but gives no separate first peak in the hydroxide. The heights weren't checked, and we found no measured spectrum of a film like these or of a defect.", "series": "O K edges: oxygen vacancies in amorphous In–Ga–Zn oxide (In:Ga:Zn = 2:3:1)", "cell": {"name": "cell 3, site 137", "atoms_with_no_defect": "In24 Ga36 Zn12 O102", "side_Å": 12.95, "film's_density_g/cm³": 5.81}, "charge": "0", "metals_about_the_vacant_site_in_the_perfect_film": "InGaZn2", "atoms_within_4_Å_of_the_defect_or_described_below,_by_their_numbers_in_this_cell,_xyz_in_Å": "the vacant site: 0.00 0.00 0.00; Ga 36: 0.34 -0.80 0.94; Zn 69: -1.02 1.39 0.39; Zn 65: 1.45 1.27 0.27; O 170: -0.78 -1.86 -0.13; In 14: -0.61 -1.19 -2.04; O 123: -2.30 0.32 1.40; O 122: 1.79 -1.90 0.91; O 109: 0.25 -0.52 2.86; O 97: -1.89 2.30 -1.16; In 21: -2.80 -1.64 0.48; O 132: 1.61 -1.68 -2.32; O 113: 3.23 0.66 0.07; O 117: 1.10 3.10 -0.26; O 164: -0.66 0.43 -3.23; O 152: -2.91 -0.65 -1.56; O 128: 1.56 2.05 2.23; O 95: -1.32 3.06 1.37; Ga 30: -3.34 1.20 -1.42; In 11: 3.64 -1.37 0.23; O 104: -2.24 -2.18 2.36", "O": "atom 104", "is": "the most changed O within 4 Å", "neighbours_(and_how_many_O_each_metal_has)": "Ga at 1.80 Å (5 O), In at 2.03 Å (6 O), In at 2.11 Å (6 O)", "from_the_defect_Å": 3.92, "in_the_perfect_film": "Ga at 1.88 Å (5 O), Ga at 1.97 Å (5 O), In at 2.14 Å (6 O), In at 2.26 Å (6 O)", "moved_from_there_Å": 0.7, "initial-state_shift_in_r²SCAN_eV": -1.21, "of_which_the_change_from_the_perfect_film_eV": -1.23, "absorption_in_the_perfect_film": {"cross-section_in_Mb_at_every_0.5_eV_from_528_eV": {"r²SCAN, whole hole": "0.00 0.00 0.00 0.00 0.00 0.00 0.01 0.04 0.10 0.24 0.45 0.78 1.11 1.03 0.86 0.78 0.63 0.62 0.79 0.86 0.84 0.78 0.64 0.53 0.47 0.45 0.51 0.61 0.66 0.61 0.48 0.40 0.39 0.42 0.43 0.44 0.47 0.44 0.43 0.45 0.46", "r²SCAN, half a hole": "0.00 0.00 0.00 0.00 0.00 0.01 0.03 0.08 0.15 0.24 0.42 0.73 0.92 0.96 1.01 0.84 0.65 0.67 0.85 1.00 1.06 0.97 0.80 0.65 0.56 0.55 0.64 0.76 0.80 0.69 0.56 0.51 0.50 0.49 0.49 0.53 0.53 0.50 0.53 0.55 0.51", "LAK, whole hole": "0.00 0.00 0.00 0.00 0.00 0.00 0.01 0.04 0.11 0.24 0.45 0.79 1.11 1.02 0.87 0.76 0.59 0.58 0.75 0.82 0.80 0.73 0.58 0.48 0.43 0.42 0.48 0.58 0.65 0.60 0.49 0.40 0.39 0.41 0.42 0.44 0.45 0.44 0.43 0.45 0.46"}, "peaks_in_eV_(and_Mb)": {"r²SCAN, whole hole": "534.1 (1.14), 537.5 (0.86), 542.0 (0.66), 546.0 (0.47)", "r²SCAN, half a hole": "534.9 (1.01), 537.9 (1.06), 541.9 (0.80), 547.4 (0.55)", "LAK, whole hole": "534.1 (1.12), 537.5 (0.82), 542.0 (0.65)"}, "edge_eV": {"r²SCAN, whole hole": 532.53, "r²SCAN, half a hole": 532.53, "LAK, whole hole": 532.53}, "mean_energy_eV": {"r²SCAN, whole hole": 539.21, "r²SCAN, half a hole": 539.48, "LAK, whole hole": 539.21}}, "absorption_with_the_defect": {"cross-section_in_Mb_at_every_0.5_eV_from_528_eV": {"r²SCAN, whole hole": "0.00 0.00 0.00 0.00 0.00 0.02 0.07 0.14 0.20 0.32 0.51 0.60 0.57 0.54 0.60 0.67 0.70 0.77 0.88 1.03 1.11 1.08 1.00 0.90 0.74 0.58 0.50 0.46 0.41 0.35 0.30 0.30 0.29 0.31 0.34 0.36 0.36 0.36 0.35 0.31 0.28", "r²SCAN, half a hole": "0.00 0.00 0.00 0.01 0.02 0.06 0.11 0.15 0.22 0.36 0.47 0.50 0.50 0.50 0.55 0.58 0.62 0.70 0.84 1.02 1.18 1.27 1.28 1.23 1.01 0.84 0.74 0.68 0.57 0.45 0.40 0.37 0.38 0.41 0.42 0.43 0.44 0.44 0.38 0.32 0.31", "LAK, whole hole": "0.00 0.00 0.00 0.00 0.01 0.02 0.07 0.14 0.20 0.32 0.50 0.58 0.56 0.55 0.61 0.68 0.70 0.76 0.85 1.00 1.06 1.03 0.95 0.84 0.70 0.55 0.48 0.44 0.41 0.34 0.30 0.30 0.30 0.31 0.34 0.35 0.34 0.34 0.34 0.30 0.27"}, "peaks_in_eV_(and_Mb)": {"r²SCAN, whole hole": "533.6 (0.60), 538.0 (1.11), 545.8 (0.36)", "r²SCAN, half a hole": "539.1 (1.29), 546.2 (0.44)", "LAK, whole hole": "537.9 (1.07), 545.5 (0.35)"}, "edge_eV": {"r²SCAN, whole hole": 532.28, "r²SCAN, half a hole": 532.11, "LAK, whole hole": 532.26}, "mean_energy_eV": {"r²SCAN, whole hole": 538.91, "r²SCAN, half a hole": 539.28, "LAK, whole hole": 538.87}}, "change_from_the_perfect_film_eV": {"edge": {"r²SCAN, whole hole": -0.26, "r²SCAN, half a hole": -0.42, "LAK, whole hole": -0.27}, "mean energy": {"r²SCAN, whole hole": -0.3, "r²SCAN, half a hole": -0.2, "LAK, whole hole": -0.34}}, "run_times": ["r²SCAN ground state, with core levels and field gradients, in VASP, 2 runs (173 to 174 atoms): 784 to 806 s each on 16 vCPUs (AMD EPYC, Intel Xeon).", "r²SCAN single point with a core hole, and its absorption at that density, in VASP, 2 runs (173 to 174 atoms): 1,797 to 2,002 s each on 16 vCPUs (Intel Xeon).", "r²SCAN single point with half a core hole, and its absorption at that density, in VASP, 2 runs (173 to 174 atoms): 2,044 to 2,292 s each on 16 vCPUs (AMD EPYC).", "LAK single point with a core hole, and its absorption at that density, in VASP, 2 runs (173 to 174 atoms): 2,610 to 3,141 s each on 16 vCPUs (AMD EPYC, Intel Xeon).", "LAK ground state, with core levels and field gradients, in VASP, 2 runs (173 to 174 atoms): 747 to 886 s each on 16 vCPUs (AMD EPYC)."]}